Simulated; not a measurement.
{"formula": "SrSnCl4", "space_group": "I-4m2", "property": "relaxed structure and formation energy", "method": {"name": "r²SCAN+rVV10", "program": "our DFT code"}, "notes": ["A learned potential took the relaxation's first steps, and DFT finished it. No distortion of lower symmetry was looked for, except any that an order of spins or orbitals brings, so the crystal may be unstable against one.", "The values with spin–orbit coupling rest on a further run, with no atom moved. All the others leave it out.", "The hull is built from a list of measured and predicted phases of these elements, in the same method. Most of those were relaxed by a learned potential and then loosely by DFT, which in a few left the potential's cell as it was.", "A label such as Cl1 counts that element's sites, in the structure's order.", "The formation energy is relative to fcc Sr (ferromagnetic in r²SCAN+rVV10, unlike the real metal; the moments lower that metal by about 8 meV per Sr atom), grey Sn and Cl₂ molecules.", "Our list of phases has no other structure of this formula, so none was compared.", "The gap of a halide in r²SCAN+rVV10 is typically 25 to 35% too narrow, by our tests.", "With spin–orbit coupling a gap in r²SCAN+rVV10 is usually too narrow, so it needn't be nearer the real one than the gap without."], "structure": {"cell": {"a": 5.652, "c": 12.87}, "sites": [["Sr", "2a", 0, 0, 0], ["Sn", "2c", 0, 0.5, 0.25], ["Cl", "4e", 0, 0, 0.226], ["Cl", "4f", 0, 0.5, 0.0304]], "relaxed_in": "r²SCAN+rVV10", "before_relaxation": {"source": "a calculated one from the Alexandria database", "space_group": "I-4m2", "cell": {"a": 5.681, "c": 13.647}, "sites": [["Sr", "2a", 0, 0, 0], ["Sn", "2c", 0, 0.5, 0.25], ["Cl", "4e", 0, 0, 0.2157], ["Cl", "4f", 0, 0.5, 0.0403]]}}, "values": {"formation_energy_eV_per_atom": -1.967, "energy_above_hull_meV_per_atom": 112, "cohesive_energy_eV_per_atom": 3.74, "band_gap_eV": 2.28, "gap_is_direct": true, "least_direct_gap_eV": 2.28, "density_g_per_cm3": 2.81, "volume_Å3_per_atom": 34.26, "magnetic_order": "none", "formation_energy_with_spin_orbit_eV_per_atom": -1.962, "band_gap_with_spin_orbit_eV": 2.09, "least_direct_gap_with_spin_orbit_eV": 2.09, "dimensions_of_bonding": 3, "is_polar": false, "nearest_neighbours_Å": {"Sn–Cl": 2.83, "Sr–Cl": 2.85}, "neighbours": {"Sr": "6 Cl (4 at 2.85 and 2 at 2.91 Å) [SrCl₆ octahedron, angles 82 to 98°]", "Sn": "6 Cl (2 at 2.83 and 4 at 2.84 Å) [SnCl₆ octahedron, angles 84 to 96°]", "Cl1": "2 Sn at 2.84 Å and 1 Sr at 2.91 Å", "Cl2": "1 Sn at 2.83 Å and 2 Sr at 2.85 Å"}, "lowest_mixture_of_other_formulas": [{"formula": "SrSn2Cl6", "space_group": "Cc", "share_of_atoms": 0.75, "formation_energy_eV_per_atom": -1.795, "structure_is_from": "our own calculations"}, {"formula": "SrCl2", "space_group": "Pnma", "share_of_atoms": 0.25, "formation_energy_eV_per_atom": -2.932, "structure_is_by_analogy": true}], "energy_above_that_mixture_meV_per_atom": 112}, "repeats": [{"of": "relaxation and ground state", "report": ["VASP relaxed SrSnCl₄ again in r²SCAN+rVV10, from our DFT code's structure but with its own starting spins, with VASP's own PAW files and energies of the elements. Our DFT code's values are in brackets.", "It has space group I-4m2, with a = 5.655 Å (5.652 Å), c = 12.964 Å (12.870 Å), and no atom shifted by more than 0.025 Å within the cell.", "Formation energy: −1.965 eV per atom (−1.967).", "Volume: 34.55 Å³ per atom (34.26).", "Gap: 2.35 eV (2.28)."], "run_times": {"this_calculation": ["The learned potential PET-OMat, finite-difference Hessian to precondition DFT's relaxation (6 atoms): 18 s on 4 vCPUs (Intel Xeon)."]}}], "notes_on_the_results": {"notes": ["Through its 6 Cl, Sr shares edges with 4 Sn, and corners with 4 Sr (Sr–Cl–Sr 164°). Through its 6 Cl, Sn shares edges with 4 Sr, and corners with 4 Sn (Sn–Cl–Sn 168°).", "The SrCl₂ in the mixture lies 9 meV per atom below a measured form, which is in space group Fm-3m (COD 1541509).", "No moments survive from a start with parallel spins.", "The band gap is direct, at the zone-boundary point k = (0.5, 0.5, 0). Here k is in the reciprocal axes of the conventional cell."], "on_the_method": {"known_error": "On compounds with a large volume per atom in our tests, it missed measured formation enthalpies by 0.06 eV per atom and volumes by 1.7% on average. Its competing phases and elements may have used any of our builds. Put on one zero, their energies agreed within 0.13 meV per atom in nine of ten, but about one magnetic run in fifty ended in another state."}}, "run_times": {"relaxation_and_ground_state": ["The learned potential PET-MAD, first guess at the structure, which DFT may not use (6 atoms): 10 s on 4 vCPUs (AMD EPYC).", "Our DFT code, r²SCAN+rVV10 single point, 3 runs (6 atoms): from 8 s (200 k-points) to 13 s (75 k-points, spin-polarised) on 4 vCPUs (Intel Xeon), summing to 29 s.", "Our DFT code, r²SCAN+rVV10 relaxation (6 atoms, 75 k-points, 6 steps): 23 s on 4 vCPUs (Intel Xeon).", "Our DFT code, r²SCAN+rVV10 single point with band energies, 2 runs (6 atoms, 75 k-points): 12 s (bands at 4 k-points) and 15 s (bands at 35 k-points) on 4 vCPUs (Intel Xeon).", "Our DFT code, r²SCAN+rVV10+SOC single point with band energies (6 atoms, 32 k-points, bands at 7 k-points): 22 s on 4 vCPUs (Intel Xeon).", "Our DFT code, r²SCAN+rVV10+SOC single point with band energies (6 atoms, 32 k-points, with a search for the band edges over many further k-points): 9 s on 16 vCPUs (Intel Xeon).", "Together these used 9.8 vCPU-minutes."]}}